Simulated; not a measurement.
{"formula": "C18H16S2", "space_group": "P-1", "property": "relaxed structure and formation energy", "method": {"name": "r²SCAN+rVV10", "program": "dft", "known_error": "On molecular and organic crystals with hydrogen in our tests, none with a Hubbard U, it put 14 formation energies 0.1 eV per atom below their measured enthalpies, and made volumes 5% too small, on average. Its competing phases and elements may have used any of our builds. Put on one zero, their energies agreed within 0.13 meV per atom in nine of ten, but about one magnetic run in fifty ended in another state."}, "notes": ["A learned potential took the relaxation's first steps, and DFT finished it. No distortion of lower symmetry was looked for, except any that an order of spins or orbitals brings, so the crystal may be unstable against one.", "The hull is built from a list of measured and predicted phases of these elements, in the same method. Most of those were relaxed by a learned potential and then loosely by DFT, which in a few left the potential's cell as it was.", "The formation energy leaves out zero-point energy, which matters with so much hydrogen.", "The cohesive energy is relative to free atoms, and not to free molecules.", "An organic compound can lie far above the hull and still keep, since its bonds change only over high barriers.", "The groups are judged by their atoms' distances, and leave out bonds to metals.", "A label such as C1 counts that element's sites, in the structure's order.", "The formation energy is relative to graphite, H₂ molecules and orthorhombic S₈.", "Our list of phases has no other structure of this formula, so none was compared."], "caution": "Some of these results are doubtful; see the notes after them.", "values": {"formation_energy_eV_per_atom": -0.019, "energy_above_hull_meV_per_atom": 124, "cohesive_energy_eV_per_atom": 5.08, "band_gap_eV": 1.81, "gap_is_direct": false, "least_direct_gap_eV": 1.83, "density_g_per_cm3": 1.48, "volume_Å3_per_atom": 9.21, "magnetic_order": "none", "covalent_groups_of_non_metals_per_formula_unit": {"C18H16S2": 1}, "dimensions_of_bonding": 0, "is_polar": false, "nearest_neighbours_Å": {"C–H": 1.08, "C–C": 1.34, "C–S": 1.72}, "neighbours": {"C1": "2 C at 1.39 and 1.42 Å (122° apart) and 1 S at 1.75 Å", "C2, C3, C5 and C8": "3 C at 1.34 to 1.50 Å", "C4 and C9": "3 H at 1.09 to 1.10 Å and 1 C at 1.50 Å", "C6": "1 H at 1.08 Å and 2 C at 1.39 Å (C–C–C 123°)", "C7": "1 H at 1.08 Å, 1 C at 1.34 Å and 1 S at 1.72 Å (C–C–S 126°)", "H1, H2, H3, H4, H5, H6, H7 and H8": "1 C at 1.08 to 1.10 Å", "S": "2 C at 1.72 and 1.75 Å (103° apart)"}, "lowest_mixture_of_other_formulas": [{"formula": "CH4", "space_group": "I-43m", "share_of_atoms": 0.556, "formation_energy_eV_per_atom": -0.258, "structure_is_from": "the Materials Project"}, {"formula": "C", "share_of_atoms": 0.389}, {"formula": "S", "share_of_atoms": 0.056}], "energy_above_that_mixture_meV_per_atom": 124}, "measured": ["Measured at 100 K: a = 3.962 Å, b = 9.211 Å, c = 9.848 Å, α = 105.54°, β = 90.44° and γ = 96.65° (Bendix et al., RSC Advances, 2021; COD 7242689). The relaxed volume is 3.5% smaller. In the measured cell, the relaxed fractional coordinates put every atom but H within 0.11 Å of its measured place, and every H within 0.22 Å. A measured place of H is often rough, above all where it was found with X-rays, which hardly see H and put it too near the atom that it is bonded to.", "Measured: volume 9.55 Å³/atom (100 K, diffraction)."], "structure": {"cell": {"a": 3.895, "b": 9.124, "c": 9.782, "alpha": 106, "beta": 89.51, "gamma": 96.9}, "sites": [["C", "2i", 0.0416, 0.1035, 0.1943], ["C", "2i", 0.0558, 0.9858, 0.0647], ["C", "2i", 0.0714, 0.7567, 0.8016], ["C", "2i", 0.0725, 0.6328, 0.6645], ["C", "2i", 0.1793, 0.8424, 0.0589], ["C", "2i", 0.1827, 0.7336, 0.9283], ["C", "2i", 0.2945, 0.9036, 0.3167], ["C", "2i", 0.2974, 0.8066, 0.1856], ["C", "2i", 0.4239, 0.6543, 0.1709], ["H", "2i", 0.1882, 0.4023, 0.3834], ["H", "2i", 0.1692, 0.5316, 0.681], ["H", "2i", 0.2338, 0.6721, 0.586], ["H", "2i", 0.2223, 0.5582, 0.1274], ["H", "2i", 0.2799, 0.6258, 0.9225], ["H", "2i", 0.3791, 0.8728, 0.4093], ["H", "2i", 0.3581, 0.3611, 0.9008], ["H", "2i", 0.5087, 0.6466, 0.2744], ["S", "2i", 0.1602, 0.0832, 0.36]], "relaxed_in": "r²SCAN+rVV10", "before_relaxation": {"source": "a measured one from the Crystallography Open Database", "space_group": "P-1", "cell": {"a": 3.962, "b": 9.211, "c": 9.848, "alpha": 105.54, "beta": 90.44, "gamma": 96.65}, "sites": [["C", "2i", 0.0352, 0.1001, 0.1938], ["C", "2i", 0.054, 0.9854, 0.0646], ["C", "2i", 0.0805, 0.7628, 0.8027], ["C", "2i", 0.091, 0.6416, 0.666], ["C", "2i", 0.1792, 0.8434, 0.0592], ["C", "2i", 0.188, 0.738, 0.9295], ["C", "2i", 0.2882, 0.9007, 0.3165], ["C", "2i", 0.2949, 0.8063, 0.1864], ["C", "2i", 0.4233, 0.6556, 0.1725], ["H", "2i", 0.139, 0.3887, 0.3772], ["H", "2i", 0.1793, 0.5533, 0.6845], ["H", "2i", 0.2397, 0.6812, 0.6017], ["H", "2i", 0.2415, 0.5734, 0.1316], ["H", "2i", 0.2709, 0.6444, 0.9265], ["H", "2i", 0.367, 0.8665, 0.3925], ["H", "2i", 0.3825, 0.3533, 0.889], ["H", "2i", 0.4946, 0.6486, 0.2658], ["S", "2i", 0.1509, 0.0779, 0.3591]]}}, "notes_on_the_results": {"notes": ["The strongest bonds, judged by their lengths, form separate C₁₈H₁₆S₂ groups, and the shortest contact between those is H–H at 2.30 Å. Between atoms other than H it is C–C at 3.46 Å.", "No moments survive from a start with parallel spins.", "The band gap is indirect, from the zone-boundary point k = (0, 0, 0.5) to a point near k = (0.01, 0.58, −0.33). At their nearest, the two edges' k-points lie 0.29 Å⁻¹ apart. The least direct gap lies at a point near k = (−0.02, 0.3, 0.33). Here k is in the reciprocal axes of the conventional cell.", "In our tests on crystals of molecules, so narrow a gap in r²SCAN+rVV10 was typically 25 to 40% narrower than HSE06's, which may itself be too narrow."]}, "run_times": {"relaxation_and_ground_state": ["The learned potential PET-MAD, first guess at the structure, which DFT may not use (36 atoms): 23 s on 4 vCPUs (AMD EPYC).", "r²SCAN+rVV10 single point (36 atoms, 30 k-points, spin-polarised): 8 s on 16 vCPUs (AMD EPYC).", "r²SCAN+rVV10 relaxation, 3 runs (36 atoms): from 5 s (36 k-points, 2 steps) to 19 s (30 k-points, 13 steps) on 16 vCPUs (AMD EPYC), summing to 36 s.", "r²SCAN+rVV10 single point with band energies, 3 runs (36 atoms, 36 k-points): from 5 s (bands at 23 k-points) to 10 s (bands at 117 k-points) on 16 vCPUs, summing to 21 s.", "Together these used 19 vCPU-minutes."]}}